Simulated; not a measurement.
{"formula": "PbBi4Te7", "space_group": "P-3m1", "property": "Raman spectrum", "method": {"name": "harmonic modes at Γ, from force constants by displacements in r²SCAN+rVV10, and Born charges and Raman tensors by perturbation theory in r²SCAN, with Placzek's formula for a powder's areas at 532 nm and 300 K, off resonance", "program": "The DFT code, with our own scripts for the modes, their symmetries and their areas", "known_error": "In our tests on 40 insulators, half of 110 measured Raman lines were met within 1.4%, and nine in ten within 7%; the line of largest area was the one that is measured strongest in 8 of 10 crystals (whose spectra we took from memory), and no efficiency was set against a measured one."}, "notes": ["Strongest means of largest area. Widths aren't calculated, and a narrow line may stand taller.", "Only a few kinds of bond are examined in naming a mode's motion, so it may also stretch others.", "The vibrations are calculated without spin–orbit coupling, which can shift them with such heavy atoms.", "The remaining notes are on the crystal's structure and ground state.", "The ground state's two gaps alone don't show whether spin–orbit coupling has inverted the bands.", "Without spin–orbit coupling, the gap in r²SCAN+rVV10 of a compound of Pb, Bi or Po can be far wider than the real one, as it is in PbTe and Bi₂Te₃.", "With spin–orbit coupling a gap in r²SCAN+rVV10 is usually too narrow, unless the bands are inverted, so it needn't be nearer the real one than the gap without."], "caution": "Some of these results are doubtful; see the notes after them.", "structure": {"cell": {"a": 4.423, "c": 24.685}, "sites": [["Pb", "1a", 0, 0, 0], ["Bi", "2d", "1/3", "2/3", 0.1616], ["Bi", "2d", "1/3", "2/3", 0.4179], ["Te", "1b", 0, 0, 0.5], ["Te", "2c", 0, 0, 0.2299], ["Te", "2d", "1/3", "2/3", 0.651], ["Te", "2d", "1/3", "2/3", 0.9207]], "relaxed_in": "r²SCAN+rVV10", "starting_structure": "a calculated one from the Materials Project"}, "values": {"lines_allowed_by_symmetry": 10, "strongest_line_cm-1": 109, "strongest_line_percent_of_area": 49, "strongest_line_efficiency_1e-9_per_cm_per_sr": 460000, "total_efficiency_1e-9_per_cm_per_sr": 930000, "lines": [{"frequency_cm-1": 27, "symmetry": "Eg", "area_percent_of_strongest": null, "kinetic_energy_and_motion": "Bi 68%, Te 32%"}, {"frequency_cm-1": 38, "symmetry": "Eg", "area_percent_of_strongest": null, "kinetic_energy_and_motion": "Bi 72%, Te 28%"}, {"frequency_cm-1": 41, "symmetry": "A1g", "area_percent_of_strongest": null, "kinetic_energy_and_motion": "Bi 53%, Te 47%"}, {"frequency_cm-1": 58, "symmetry": "A1g", "area_percent_of_strongest": 40, "kinetic_energy_and_motion": "Bi 54%, Te 46%"}, {"frequency_cm-1": 89, "symmetry": "Eg", "area_percent_of_strongest": 5, "kinetic_energy_and_motion": "Te 81%, Bi 19%; stretches Bi–Te"}, {"frequency_cm-1": 104, "symmetry": "Eg", "area_percent_of_strongest": "<1", "kinetic_energy_and_motion": "Te 83%, Bi 17%"}, {"frequency_cm-1": 109, "symmetry": "Eg", "area_percent_of_strongest": 100, "kinetic_energy_and_motion": "Te 76%, Bi 24%; stretches Bi–Te"}, {"frequency_cm-1": 115, "symmetry": "A1g", "area_percent_of_strongest": 15, "kinetic_energy_and_motion": "Te 100%"}, {"frequency_cm-1": 144, "symmetry": "A1g", "area_percent_of_strongest": 41, "kinetic_energy_and_motion": "Te 54%, Bi 46%; stretches Bi–Te"}, {"frequency_cm-1": 144, "symmetry": "A1g", "area_percent_of_strongest": 3, "kinetic_energy_and_motion": "Te 53%, Bi 47%; stretches Bi–Te"}], "optical_modes_by_where_symmetry_allows_them": {"Raman": "5A1g + 5Eg", "infrared": "6A2u + 6Eu"}, "mean_electronic_permittivity": 24.23}, "ground_state": {"method": "r²SCAN+rVV10", "program": "dft", "energy_above_hull_meV_per_atom": 1, "magnetic_order": "none"}, "notes_on_the_results": {"notes": ["Its lines under 50 cm⁻¹ aren't counted among the strongest, in the shares or in the efficiencies. They lie close to the laser's own line, and their areas go nearly as the inverse square of an unsure frequency. As calculated, and in percent of the strongest line above 50 cm⁻¹, those areas are 1 at 27, 2 at 38 and 28 at 41 cm⁻¹.", "For the three strongest lines above 50 cm⁻¹, the sites with at least 15% of the kinetic energy are: Te3 (50%), Te2 (23%) and Bi2 (19%) in the Eg line at 109 cm⁻¹; Te3 (44%) and Bi2 (37%) in the A1g line at 144 cm⁻¹; Bi2 (52%) and Te3 (44%) in the A1g line at 58 cm⁻¹. An element's sites are numbered in the structure's order.", "With a least direct gap of only 0.71 eV in r²SCAN+rVV10, the Raman strengths are rough, and in our test a gap of 1.2 eV gave ZnO the wrong strongest line. They grow fast as a gap narrows, so any error in the gap shows in them, and a laser of 2.33 eV that is near the real gap, or above it, gives other strengths, by resonance.", "The lowest frequency is too near zero to tell whether the crystal would distort, since for such a vibration a real one under 20 cm⁻¹ can't be told from an imaginary one.", "A separate calculation of its harmonic spectrum, by frozen waves, found no imaginary mode at its own wavevectors."]}, "run_times": {"this_property": ["r²SCAN+rVV10 finite-difference Γ-point phonons with their ground state (12 atoms, 144 k-points): 2.2 min on 16 vCPUs (AMD EPYC).", "r²SCAN DFPT permittivity and Born charges with their ground state (12 atoms, 144 k-points, 288-point k-mesh for the density and further k-points of its own for the field's response): 2.4 min on 16 vCPUs (AMD EPYC).", "r²SCAN DFPT Raman tensors and χ⁽²⁾ with their ground state (12 atoms, 25 k-points, 200-point k-mesh for the density and further k-points of its own for the field's response): 11 min on 16 vCPUs (AMD EPYC).", "Together these used 4.1 vCPU-hours."]}}